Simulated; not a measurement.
{"formula": "NiSn3(PO4)4", "space_group": "Pm", "property": "orbital make-up of the electronic states", "method": {"name": "r²SCAN+U (U = 2.4 eV on Ni), with Löwdin's projections of the states", "program": "our DFT code", "known_error": "In our tests on eleven compounds of Cr to Ni, VASP's U, which acts on other orbitals than our DFT code's, gave the d states 1 to 9 points more of the valence edge, in one made the lowest empty state another band's, and moved the d states' centre up by up to 0.4 eV and the anion's p down by up to 0.6 in the five where those were compared, while another choice of orbitals often changes a share by 10 to 60% of itself."}, "notes": ["Our DFT code projects the states on free atoms' orbitals, made orthogonal by Löwdin's method, and our own script averages over energy, so counts and shares are approximate.", "A shell's centre is the mean energy of the middle 80% of its filled states, over all its element's atoms, and its marks are the means around their 10% and 90% points. Its count includes its share of the bonds, so a formally empty shell has one too.", "What a shell has below the lowest energy that is counted, as in the 2s bands of N, O and F, is left out, so its count can be short.", "Energies are from the valence-band top, and states are counted down to −12 eV, or −17 for Sn 5s. A shell may have gaps between its marks, so its centre is a mean and needn't be a level. Weight in a distant band can pull a mark far out, and the centre too.", "The U lowers the filled states of the shell that it acts on and raises the empty ones, so these figures depend on its size.", "The shares of the highest filled and the lowest empty state are means over any states that are degenerate with them. Those within 0.3 eV can differ, since a flatter band nearby can outweigh that state.", "The rest of the states lies in shells that aren't named, such as most elements' outer s, or in no orbital, as between the atoms. Most metals' empty p shells aren't projected on, so their neighbours' counts and shares take in part of that weight.", "These states are calculated without spin–orbit coupling, which would split Sn 5p.", "The remaining notes are on the crystal's structure and ground state.", "In our tests on oxides of divalent Mn or Ni, the gap in r²SCAN with a U was mostly too narrow, by up to 1.8 eV.", "r²SCAN+U can choose the wrong magnetic order, or give one to a crystal that really has none."], "values": {"filled_shells": {"Ni 3d": {"electrons_per_atom": 8.1, "centre_eV": -4.68, "lower_mark_eV": -7.1, "upper_mark_eV": -2.9}, "Sn 5s": {"electrons_per_atom": 1.1, "centre_eV": -6.36, "lower_mark_eV": -11.4, "upper_mark_eV": -0.2}, "Sn 5p": {"electrons_per_atom": 0.9, "centre_eV": -7.06, "lower_mark_eV": -10.0, "upper_mark_eV": -4.2}, "P 3p": {"electrons_per_atom": 1.1, "centre_eV": -7.32, "lower_mark_eV": -8.9, "upper_mark_eV": -4.7}, "O 2p": {"electrons_per_atom": 5.0, "centre_eV": -5.16, "lower_mark_eV": -8.8, "upper_mark_eV": -2.8}}, "shares_within_0.3_eV_of_the_valence_band_top_percent": {"Sn 5s": 48, "O 2p": 44, "Sn 5p": 1, "P 3p": 1, "the rest": 6}, "shares_within_0.3_eV_of_the_conduction_band_bottom_percent": {"Sn 5s": 48, "O 2p": 17, "P 3p": 5, "Ni 3d": 5, "Sn 5p": 3, "the rest": 22}, "shares_of_the_highest_filled_state_percent": {"Sn 5s": 49, "O 2p": 45, "P 3p": 1, "the rest": 5}, "shares_of_the_lowest_empty_state_percent": {"Sn 5s": 51, "O 2p": 16, "P 3p": 6, "Ni 3d": 2, "Sn 5p": 1, "the rest": 24}}, "structure": {"cell": {"a": 4.98, "b": 6.018, "c": 10.054, "beta": 90.4}, "sites": [["Ni", "1a", 0.0382, 0, -0.0023], ["Sn", "1a", 0.3761, 0, 0.5099], ["Sn", "1b", 0.5359, 0.5, 0.9456], ["Sn", "1b", 0.8743, 0.5, 0.4421], ["P", "1a", 0.5703, 0, 0.8184], ["P", "1a", 0.7839, 0, 0.314], ["P", "1b", 0.1046, 0.5, 0.1227], ["P", "1b", 0.3569, 0.5, 0.6535], ["O", "1a", 0.0597, 0, 0.3842], ["O", "1a", 0.2719, 0, 0.8379], ["O", "1a", 0.6378, 0, 0.6681], ["O", "1a", 0.8114, 0, 0.1665], ["O", "1b", 0.1645, 0.5, 0.268], ["O", "1b", 0.2603, 0.5, 0.7985], ["O", "1b", 0.6568, 0.5, 0.6505], ["O", "1b", 0.7986, 0.5, 0.0972], ["O", "2c", 0.2442, 0.3001, 0.0495], ["O", "2c", 0.2277, 0.2958, 0.5803], ["O", "2c", 0.6082, 0.1933, 0.3749], ["O", "2c", 0.717, 0.2008, 0.8887]], "relaxed_in": "r²SCAN+U (U = 2.4 eV on Ni)", "starting_structure": "a calculated one from the Materials Project"}, "ground_state": {"method": "r²SCAN+U", "program": "our DFT code", "energy_above_hull_meV_per_atom": 113, "magnetic_order": "antiferromagnetic"}, "run_times": {"this_property": ["Our DFT code, r²SCAN+U single point with density of states (48 atoms, 45 k-points, 330-point k-mesh for the density of states, spin-polarised): 5.9 min on 16 vCPUs (AMD EPYC)."]}}